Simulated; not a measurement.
{"formula": "Sr2BeUS5", "space_group": "Cmc2_1", "property": "orbital make-up of the electronic states", "method": {"name": "r²SCAN, with Löwdin's projections of the states", "program": "our DFT code", "known_error": "In our tests on 61 crystals, our DFT code and VASP agreed within 0.05 eV on a centre and 1 point on a share nine times in ten, but another choice of orbitals often changes a share by 10 to 60% of itself, and typically moves a centre by 0.1 eV, or by 0.3 for an early metal's d and 0.7 for a metal's p."}, "notes": ["Our DFT code projects the states on free atoms' orbitals, made orthogonal by Löwdin's method, and our own script averages over energy, so counts and shares are approximate.", "A shell's centre is the mean energy of the middle 80% of its filled states, over all its element's atoms, and its marks are the means around their 10% and 90% points. Its count includes its share of the bonds, so a formally empty shell has one too.", "Energies are from the valence-band top, and states are counted down to −12 eV, or −17 for U 6d and S 3p. A shell may have gaps between its marks, so its centre is a mean and needn't be a level. Weight in a distant band can pull a mark far out, and the centre too.", "In reality the 5f states of U are much changed by spin–orbit coupling and by correlation, which are left out, so their figures are only a rough guide.", "The shares of the highest filled and the lowest empty state are means over any states that are degenerate with them. Those within 0.3 eV can differ, since a flatter band nearby can outweigh that state.", "The rest of the states lies in shells that aren't named, such as most elements' outer s, or in no orbital, as between the atoms. Most metals' empty p shells aren't projected on, so their neighbours' counts and shares take in part of that weight.", "The empty d shell of Sr is projected on for the shares, and not for the counts.", "The d shells of Sr and U are wide enough to take in part of the neighbours' states, so their weight in the filled states can be too high.", "The remaining notes are on the crystal's structure and ground state.", "A partly filled 5f shell has several states in r²SCAN, and a calculation can end in one that is up to 0.1 eV per atom above the lowest, with another gap and another ranking of the magnetic orders.", "The ground state's moments on uranium are the spins alone, without the orbital moments that spin–orbit coupling brings. The real moments on uranium, and their order, may be quite different, or they may vanish.", "r²SCAN puts the filled 5f levels of uranium too high and the empty ones too low, so the real gap may be much wider than r²SCAN's.", "The ground state's band edges weren't searched for again with spin–orbit coupling, so its gap with that may be too wide. The ground state's two gaps alone don't show whether spin–orbit coupling has inverted the bands.", "With spin–orbit coupling a gap in r²SCAN is usually too narrow, unless the bands are inverted, so it needn't be nearer the real one than the gap without.", "r²SCAN can choose the wrong magnetic order, or give one to a crystal that really has none."], "caution": "The crystal's structure or ground state is in some doubt; see the notes after the results.", "values": {"filled_shells": {"U 6d": {"electrons_per_atom": 2.4, "centre_eV": null, "lower_mark_eV": null, "upper_mark_eV": -2.7}, "U 5f": {"electrons_per_atom": 2.9, "centre_eV": -1.25, "lower_mark_eV": -3.2, "upper_mark_eV": -0.4}, "S 3p": {"electrons_per_atom": 4.8, "centre_eV": -3.21, "lower_mark_eV": -4.8, "upper_mark_eV": -2.0}}, "shares_within_0.3_eV_of_the_valence_band_top_percent": {"U 5f": 81, "S 3p": 12, "U 6d": 4, "Sr 4d": 2, "the rest": 2}, "shares_within_0.3_eV_of_the_conduction_band_bottom_percent": {"U 5f": 80, "S 3p": 13, "Sr 4d": 3, "U 6d": 1, "the rest": 3}, "shares_of_the_highest_filled_state_percent": {"U 5f": 83, "S 3p": 16, "Sr 4d": 1, "the rest": 1}, "shares_of_the_lowest_empty_state_percent": {"U 5f": 79, "S 3p": 14, "Sr 4d": 3, "the rest": 4}}, "structure": {"cell": {"a": 3.984, "b": 17.091, "c": 12.429}, "sites": [["Sr", "4a", 0, 0.1123, 0], ["Sr", "4a", 0, 0.1174, 0.3501], ["Be", "4a", 0, 0.4405, 0.2734], ["U", "4a", 0, 0.194, 0.6608], ["S", "4a", 0, 0.0393, 0.6842], ["S", "4a", 0, 0.3001, 0.0126], ["S", "4a", 0, 0.3165, 0.3131], ["S", "4a", 0, 0.3479, 0.6737], ["S", "4a", 0, 0.4996, 0.4142]], "relaxed_in": "r²SCAN", "starting_structure": "a calculated one from the Alexandria database"}, "ground_state": {"method": "r²SCAN", "program": "our DFT code", "energy_above_hull_meV_per_atom": 57, "magnetic_order": "antiferromagnetic", "kind_of_order_is_decided_in_this_method": false}, "notes_on_the_results": {"notes": ["Part of U 6d lies far down, among the s bands, which pull its lower mark down to −13.2 eV, and can pull its centre too, which comes out at −5.42 eV, so neither is given as a value.", "The remaining notes are on the crystal's structure and ground state.", "The magnetic order is undecided, since the lowest states are too close to rank with confidence."]}, "run_times": {"this_property": ["Our DFT code, r²SCAN single point with density of states, 2 runs (36 atoms, 72 k-points, 280-point k-mesh for the density of states, spin-polarised): 18 to 20 min each on 32 vCPUs (Intel Xeon).", "Of these, the runs added for the analysis of the shells (methods run: r²SCAN) used 11 vCPU-hours.", "Of these, the runs added for the analysis of the band edges (methods run: r²SCAN) used 9.4 vCPU-hours.", "A calculation may also rest on runs that weren't added for it."]}}